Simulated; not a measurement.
{"material": "amorphous Be₂In₂O₅ on GaN", "family": "amorphous insulators on GaN and silicon carbide", "design": {"channel": "GaN", "host": "In", "guest": "Be", "share": 0.5, "nitrogen": 0}, "what": "one periodic stack of amorphous Be₂In₂O₅ and GaN(0001), with two interfaces", "formula": "Be30Ga120In30H18N120O84", "method": "Quenched from the melt with the learned potential PET-MAD, and partly relaxed in r²SCAN with the channel's inner planes held. The barriers use this stack's line-up, HSE06 edges for the channel, and dielectric-dependent PBE0 edges for the vibrating glass. The channel is two mirrored halves, whose backs are capped with hydrogen and face each other across a gap.", "check_against_measurements": {"summary": "Barriers for holes were compared with 18 photoemission values from three groups, mostly of simple oxides on GaN. A change of insulator within one group's values was 0.63 eV off, against 1.03 eV for predicting no change, but among the metal oxides alone it was hardly better than predicting no change. Barriers for electrons failed the same check (1.6 eV off, no better than no change), and oxynitrides, the interface's own dipole and the other properties are unchecked.", "properties": {"barrier for holes": {"bar": "missed, with an error in a change of 0.63 eV, where 0.5 was allowed and predicting no change gives 1.03", "least_change_taken_as_resolved": "0.65 eV"}}, "failed": {"barrier for electrons": "an error in a change of 1.63 eV, against a bar of 0.50 and 1.60 for predicting no change"}}, "known_limit": "Against 12 measured cases on GaN and SiC, ten of this method's conduction edges were within about 0.8 eV, as often high as low. MgO's was about 3 eV too low, and that of an oxide of Al and Ti 1.5 eV too high. So a change in the barrier for electrons between insulators was no better than predicting none.", "caveats": ["By our own rule, a cell is partly crystallised if its cations' strongest Bragg peak is over half a perfect crystal's. Glassy ones have 0.15 to 0.4 of it, and some lie between.", "The hybrid's gaps of these glasses can miss those of real films by about 2 eV either way. Silica's is 9.9 eV against a measured 8.9 (Afanas'ev and Stesmans, 2000), and MgO's barriers on GaN are 2.3 eV for holes and 0.1 for electrons, against a measured 1.2 and 2.8 (Supardan and colleagues, 2019)."], "quench_ps": 13.8, "partly_crystallised": false, "strongest_bragg_peak_of_the_cations": 0.155, "barriers_ev": {"electrons": -0.586, "holes": 1.346}, "r2scan_gap_at_one_k_point_ev": 2.036, "largest_force_left_ev_angstrom": 0.052, "structure_from_learned_potential": {"lattice_angstrom": [[9.567, 5.524, 0.0], [-9.567, 5.524, 0.0], [0.0, 0.0, 46.845]], "sites_fractional": [["Ga", 0.9976, 0.4967, 0.5976], ["Ga", 0.1598, 0.8239, 0.599], ["Ga", 0.0044, 0.0025, 0.5984], ["Ga", 0.1704, 0.3312, 0.5979], ["Ga", 0.3319, 0.6599, 0.5992], ["Ga", 0.3353, 0.1637, 0.5996], ["Ga", 0.4976, 0.4976, 0.5992], ["Ga", 0.6658, 0.8292, 0.5982], ["Ga", 0.4942, 0.9933, 0.6005], ["Ga", 0.6648, 0.3293, 0.5995], ["Ga", 0.83, 0.6624, 0.5987], ["Ga", 0.8327, 0.1628, 0.5986], ["N", 0.1663, 0.6616, 0.5851], ["N", 0.328, 0.9927, 0.5858], ["N", 0.1716, 0.1653, 0.5845], ["N", 0.3334, 0.498, 0.5841], ["N", 0.4977, 0.8289, 0.5858], ["N", 0.5002, 0.3315, 0.5857], ["N", 0.6651, 0.6628, 0.585], ["N", 0.8335, 0.9971, 0.5852], ["N", 0.663, 0.1603, 0.586], ["N", 0.8301, 0.495, 0.5848], ["N", 0.9971, 0.8312, 0.5855], ["N", 0.0006, 0.3305, 0.5855], ["Ga", 0.1672, 0.6663, 0.5435], ["Ga", 0.3328, 0.9991, 0.5441], ["Ga", 0.1679, 0.1665, 0.5433], ["Ga", 0.3337, 0.5001, 0.5432], ["Ga", 0.4995, 0.833, 0.544], ["Ga", 0.4999, 0.3332, 0.544], ["Ga", 0.6664, 0.6659, 0.5436], ["Ga", 0.8334, 0.9996, 0.5436], ["Ga", 0.6658, 0.1656, 0.5441], ["Ga", 0.8324, 0.4991, 0.5434], ["Ga", 0.9997, 0.8332, 0.5437], ["Ga", 0.0003, 0.333, 0.5436], ["N", 0.0, 0.5, 0.5298], ["N", 0.1667, 0.8333, 0.5298], ["N", 0.0, 0.0, 0.5298], ["N", 0.1667, 0.3333, 0.5298], ["N", 0.3333, 0.6667, 0.5298], ["N", 0.3333, 0.1667, 0.5298], ["N", 0.5, 0.5, 0.5298], ["N", 0.6667, 0.8333, 0.5298], ["N", 0.5, 0.0, 0.5298], ["N", 0.6667, 0.3333, 0.5298], ["N", 0.8333, 0.6667, 0.5298], ["N", 0.8333, 0.1667, 0.5298], ["Ga", 0.0, 0.5, 0.4881], ["Ga", 0.1667, 0.8333, 0.4881], ["Ga", 0.0, 0.0, 0.4881], ["Ga", 0.1667, 0.3333, 0.4881], ["Ga", 0.3333, 0.6667, 0.4881], ["Ga", 0.3333, 0.1667, 0.4881], ["Ga", 0.5, 0.5, 0.4881], ["Ga", 0.6667, 0.8333, 0.4881], ["Ga", 0.5, 0.0, 0.4881], ["Ga", 0.6667, 0.3333, 0.4881], ["Ga", 0.8333, 0.6667, 0.4881], ["Ga", 0.8333, 0.1667, 0.4881], ["N", 0.1667, 0.6667, 0.4744], ["N", 0.3333, 1.0, 0.4744], ["N", 0.1667, 0.1667, 0.4744], ["N", 0.3333, 0.5, 0.4744], ["N", 0.5, 0.8333, 0.4744], ["N", 0.5, 0.3333, 0.4744], ["N", 0.6667, 0.6667, 0.4744], ["N", 0.8333, 1.0, 0.4744], ["N", 0.6667, 0.1667, 0.4744], ["N", 0.8333, 0.5, 0.4744], ["N", 0.0, 0.8333, 0.4744], ["N", 1.0, 0.3333, 0.4744], ["Ga", 0.1667, 0.6667, 0.4326], ["Ga", 0.3333, 1.0, 0.4326], ["Ga", 0.1667, 0.1667, 0.4326], ["Ga", 0.3333, 0.5, 0.4326], ["Ga", 0.5, 0.8333, 0.4326], ["Ga", 0.5, 0.3333, 0.4326], ["Ga", 0.6667, 0.6667, 0.4326], ["Ga", 0.8333, 1.0, 0.4326], ["Ga", 0.6667, 0.1667, 0.4326], ["Ga", 0.8333, 0.5, 0.4326], ["Ga", 0.0, 0.8333, 0.4326], ["Ga", 1.0, 0.3333, 0.4326], ["N", 0.0, 0.5, 0.419], ["N", 0.1667, 0.8333, 0.419], ["N", 0.0, 0.0, 0.419], ["N", 0.1667, 0.3333, 0.419], ["N", 0.3333, 0.6667, 0.419], ["N", 0.3333, 0.1667, 0.419], ["N", 0.5, 0.5, 0.419], ["N", 0.6667, 0.8333, 0.419], ["N", 0.5, 0.0, 0.419], ["N", 0.6667, 0.3333, 0.419], ["N", 0.8333, 0.6667, 0.419], ["N", 0.8333, 0.1667, 0.419], ["Ga", 0.0, 0.5, 0.3772], ["Ga", 0.1667, 0.8333, 0.3772], ["Ga", 0.0, 0.0, 0.3772], ["Ga", 0.1667, 0.3333, 0.3772], ["Ga", 0.3333, 0.6667, 0.3772], ["Ga", 0.3333, 0.1667, 0.3772], ["Ga", 0.5, 0.5, 0.3772], ["Ga", 0.6667, 0.8333, 0.3772], ["Ga", 0.5, 0.0, 0.3772], ["Ga", 0.6667, 0.3333, 0.3772], ["Ga", 0.8333, 0.6667, 0.3772], ["Ga", 0.8333, 0.1667, 0.3772], ["N", 0.1667, 0.6667, 0.3635], ["N", 0.3333, 1.0, 0.3635], ["N", 0.1667, 0.1667, 0.3635], ["N", 0.3333, 0.5, 0.3635], ["N", 0.5, 0.8333, 0.3635], ["N", 0.5, 0.3333, 0.3635], ["N", 0.6667, 0.6667, 0.3635], ["N", 0.8333, 1.0, 0.3635], ["N", 0.6667, 0.1667, 0.3635], ["N", 0.8333, 0.5, 0.3635], ["N", 0.0, 0.8333, 0.3635], ["N", 1.0, 0.3333, 0.3635], ["H", 0.3333, 1.0, 0.3417], ["H", 0.1667, 0.1667, 0.3417], ["H", 0.3333, 0.5, 0.3417], ["H", 0.5, 0.8333, 0.3417], ["H", 0.6667, 0.6667, 0.3417], ["H", 0.6667, 0.1667, 0.3417], ["H", 0.8333, 0.5, 0.3417], ["H", 0.0, 0.8333, 0.3417], ["H", 1.0, 0.3333, 0.3417], ["Ga", 0.0034, 0.5025, 0.0002], ["Ga", 0.172, 0.8367, 0.9994], ["Ga", 0.0023, 0.9959, 1.0], ["Ga", 0.1721, 0.3366, 0.9997], ["Ga", 0.3346, 0.671, 0.0023], ["Ga", 0.3374, 0.1721, 0.9995], ["Ga", 0.503, 0.5021, 0.0], ["Ga", 0.6667, 0.834, 0.0012], ["Ga", 0.5087, 0.0044, 0.9986], ["Ga", 0.6664, 0.3297, 0.9999], ["Ga", 0.8363, 0.667, 0.0002], ["Ga", 0.8364, 0.1677, 0.0011], ["N", 0.1661, 0.6698, 0.0148], ["N", 0.34, 0.0047, 0.0122], ["N", 0.1674, 0.1662, 0.0129], ["N", 0.3372, 0.5035, 0.0143], ["N", 0.503, 0.8375, 0.0145], ["N", 0.5039, 0.3366, 0.0142], ["N", 0.6702, 0.6677, 0.0135], ["N", 0.8369, 0.9998, 0.0137], ["N", 0.6708, 0.1679, 0.0148], ["N", 0.8331, 0.4985, 0.0128], ["N", 0.0023, 0.8314, 0.0142], ["N", 0.0049, 0.3353, 0.0134], ["Ga", 0.1662, 0.6674, 0.0557], ["Ga", 0.3346, 0.0007, 0.0545], ["Ga", 0.1669, 0.1666, 0.0549], ["Ga", 0.334, 0.5003, 0.0555], ["Ga", 0.5006, 0.8346, 0.0557], ["Ga", 0.5007, 0.3338, 0.0554], ["Ga", 0.667, 0.6665, 0.0553], ["Ga", 0.8341, 0.0001, 0.0553], ["Ga", 0.6667, 0.1665, 0.0556], ["Ga", 0.8331, 0.4995, 0.0549], ["Ga", 0.0005, 0.833, 0.0554], ["Ga", 0.001, 0.3338, 0.0552], ["N", 0.0, 0.5, 0.0691], ["N", 0.1667, 0.8333, 0.0691], ["N", 0.0, 0.0, 0.0691], ["N", 0.1667, 0.3333, 0.0691], ["N", 0.3333, 0.6667, 0.0691], ["N", 0.3333, 0.1667, 0.0691], ["N", 0.5, 0.5, 0.0691], ["N", 0.6667, 0.8333, 0.0691], ["N", 0.5, 0.0, 0.0691], ["N", 0.6667, 0.3333, 0.0691], ["N", 0.8333, 0.6667, 0.0691], ["N", 0.8333, 0.1667, 0.0691], ["Ga", 0.0, 0.5, 0.1109], ["Ga", 0.1667, 0.8333, 0.1109], ["Ga", 0.0, 0.0, 0.1109], ["Ga", 0.1667, 0.3333, 0.1109], ["Ga", 0.3333, 0.6667, 0.1109], ["Ga", 0.3333, 0.1667, 0.1109], ["Ga", 0.5, 0.5, 0.1109], ["Ga", 0.6667, 0.8333, 0.1109], ["Ga", 0.5, 0.0, 0.1109], ["Ga", 0.6667, 0.3333, 0.1109], ["Ga", 0.8333, 0.6667, 0.1109], ["Ga", 0.8333, 0.1667, 0.1109], ["N", 0.1667, 0.6667, 0.1245], ["N", 0.3333, 1.0, 0.1245], ["N", 0.1667, 0.1667, 0.1245], ["N", 0.3333, 0.5, 0.1245], ["N", 0.5, 0.8333, 0.1245], ["N", 0.5, 0.3333, 0.1245], ["N", 0.6667, 0.6667, 0.1245], ["N", 0.8333, 1.0, 0.1245], ["N", 0.6667, 0.1667, 0.1245], ["N", 0.8333, 0.5, 0.1245], ["N", 0.0, 0.8333, 0.1245], ["N", 1.0, 0.3333, 0.1245], ["Ga", 0.1667, 0.6667, 0.1663], ["Ga", 0.3333, 1.0, 0.1663], ["Ga", 0.1667, 0.1667, 0.1663], ["Ga", 0.3333, 0.5, 0.1663], ["Ga", 0.5, 0.8333, 0.1663], ["Ga", 0.5, 0.3333, 0.1663], ["Ga", 0.6667, 0.6667, 0.1663], ["Ga", 0.8333, 1.0, 0.1663], ["Ga", 0.6667, 0.1667, 0.1663], ["Ga", 0.8333, 0.5, 0.1663], ["Ga", 0.0, 0.8333, 0.1663], ["Ga", 1.0, 0.3333, 0.1663], ["N", 0.0, 0.5, 0.18], ["N", 0.1667, 0.8333, 0.18], ["N", 0.0, 0.0, 0.18], ["N", 0.1667, 0.3333, 0.18], ["N", 0.3333, 0.6667, 0.18], ["N", 0.3333, 0.1667, 0.18], ["N", 0.5, 0.5, 0.18], ["N", 0.6667, 0.8333, 0.18], ["N", 0.5, 0.0, 0.18], ["N", 0.6667, 0.3333, 0.18], ["N", 0.8333, 0.6667, 0.18], ["N", 0.8333, 0.1667, 0.18], ["Ga", 0.0, 0.5, 0.2218], ["Ga", 0.1667, 0.8333, 0.2218], ["Ga", 0.0, 0.0, 0.2218], ["Ga", 0.1667, 0.3333, 0.2218], ["Ga", 0.3333, 0.6667, 0.2218], ["Ga", 0.3333, 0.1667, 0.2218], ["Ga", 0.5, 0.5, 0.2218], ["Ga", 0.6667, 0.8333, 0.2218], ["Ga", 0.5, 0.0, 0.2218], ["Ga", 0.6667, 0.3333, 0.2218], ["Ga", 0.8333, 0.6667, 0.2218], ["Ga", 0.8333, 0.1667, 0.2218], ["N", 0.1667, 0.6667, 0.2354], ["N", 0.3333, 1.0, 0.2354], ["N", 0.1667, 0.1667, 0.2354], ["N", 0.3333, 0.5, 0.2354], ["N", 0.5, 0.8333, 0.2354], ["N", 0.5, 0.3333, 0.2354], ["N", 0.6667, 0.6667, 0.2354], ["N", 0.8333, 1.0, 0.2354], ["N", 0.6667, 0.1667, 0.2354], ["N", 0.8333, 0.5, 0.2354], ["N", 0.0, 0.8333, 0.2354], ["N", 1.0, 0.3333, 0.2354], ["H", 0.3333, 1.0, 0.2572], ["H", 0.1667, 0.1667, 0.2572], ["H", 0.3333, 0.5, 0.2572], ["H", 0.5, 0.8333, 0.2572], ["H", 0.6667, 0.6667, 0.2572], ["H", 0.6667, 0.1667, 0.2572], ["H", 0.8333, 0.5, 0.2572], ["H", 0.0, 0.8333, 0.2572], ["H", 1.0, 0.3333, 0.2572], ["Be", 0.9542, 0.6769, 0.7899], ["O", 0.474, 0.2233, 0.8106], ["O", 0.2122, 0.3602, 0.9609], ["O", 0.707, 0.0331, 0.7452], ["In", 0.9408, 0.4816, 0.7194], ["Be", 0.5117, 0.2241, 0.6536], ["O", 0.6553, 0.8247, 0.9615], ["O", 0.9799, 0.8838, 0.8633], ["Be", 0.4504, 0.538, 0.7044], ["O", 0.32, 0.6974, 0.9644], ["Be", 0.1079, 0.7086, 0.7541], ["O", 0.3891, 0.2577, 0.8629], ["Be", 0.1742, 0.2171, 0.914], ["O", 0.2185, 0.1081, 0.9048], ["O", 0.3103, 0.4603, 0.6849], ["O", 0.5448, 0.8542, 0.8559], ["In", 0.3178, 0.3754, 0.8188], ["O", 0.1674, 0.3195, 0.7317], ["O", 0.7786, 0.3005, 0.7019], ["O", 0.6267, 0.2491, 0.7502], ["Be", 0.6762, 0.5097, 0.8848], ["In", 0.1972, 0.5211, 0.9391], ["Be", 0.4772, 0.2185, 0.844], ["Be", 0.5002, 0.2466, 0.9471], ["In", 0.6684, 0.6673, 0.9371], ["O", 0.0838, 0.1882, 0.6842], ["In", 0.6676, 0.0617, 0.8361], ["O", 0.7498, 0.8594, 0.9117], ["O", 0.3619, 0.2206, 0.961], ["O", 0.1138, 0.7349, 0.7857], ["O", 0.5834, 0.5621, 0.898], ["O", 0.5411, 0.0177, 0.9593], ["O", 0.2668, 0.9659, 0.8151], ["O", 0.2009, 0.6683, 0.7358], ["O", 0.4861, 0.5063, 0.6381], ["In", 0.8453, 0.9981, 0.6602], ["O", 0.3864, 0.2731, 0.7276], ["O", 0.2702, 0.7288, 0.8283], ["Be", 0.6863, 0.1642, 0.949], ["O", 0.4006, 0.5759, 0.8365], ["In", 0.1628, 0.6042, 0.6664], ["O", 0.4961, 0.0872, 0.8494], ["O", 0.4615, 0.9629, 0.6395], ["O", 0.8902, 0.5519, 0.813], ["O", 0.0552, 0.4239, 0.6903], ["In", 0.2091, 0.5015, 0.7572], ["Be", 0.2156, 0.8068, 0.8102], ["O", 0.4995, 0.2381, 0.9143], ["O", 0.7292, 0.207, 0.9148], ["In", 0.6631, 0.6312, 0.6639], ["In", 0.7076, 0.8644, 0.7182], ["In", 0.3677, 0.8623, 0.8646], ["O", 0.1563, 0.1649, 0.8253], ["O", 0.3631, 0.1549, 0.6386], ["O", 0.8304, 0.6494, 0.6379], ["O", 0.5631, 0.4778, 0.696], ["O", 0.533, 0.0062, 0.7999], ["In", 0.4996, 0.8198, 0.6628], ["O", 0.3882, 0.6203, 0.9151], ["In", 0.5228, 0.8743, 0.7684], ["In", 0.8395, 0.3243, 0.6603], ["O", 0.8241, 0.8221, 0.6838], ["Be", 0.3804, 0.2478, 0.8978], ["O", 0.6448, 0.2862, 0.961], ["O", 0.8454, 0.167, 0.6381], ["O", 0.4383, 0.9158, 0.7321], ["In", 0.5973, 0.108, 0.713], ["O", 0.3289, 0.3546, 0.9137], ["In", 0.9283, 0.5698, 0.9298], ["Be", 0.4285, 0.5142, 0.9052], ["Be", 0.1203, 0.1922, 0.6521], ["O", 0.3886, 0.8866, 0.9092], ["O", 0.9822, 0.5085, 0.6374], ["Be", 0.0329, 0.7907, 0.8802], ["O", 0.6763, 0.9913, 0.6867], ["O", 0.3115, 0.7955, 0.685], ["O", 0.1534, 0.958, 0.6924], ["Be", 0.4921, 0.3206, 0.702], ["In", 0.5048, 0.313, 0.7698], ["O", 0.7497, 0.4576, 0.906], ["In", 0.1664, 0.1191, 0.7178], ["In", 0.4864, 0.8247, 0.9377], ["O", 0.2023, 0.3343, 0.6365], ["O", 0.8864, 0.8848, 0.738], ["O", 0.492, 0.1896, 0.6863], ["O", 0.3285, 0.6316, 0.6392], ["In", 0.8637, 0.0258, 0.9391], ["O", 0.0268, 0.0473, 0.6367], ["O", 0.4133, 0.5233, 0.7405], ["O", 0.8261, 0.0892, 0.8631], ["In", 0.9097, 0.2621, 0.8908], ["Be", 0.9974, 0.8311, 0.9493], ["Be", 0.4375, 0.0607, 0.8142], ["O", 0.9575, 0.653, 0.7422], ["O", 0.1272, 0.7847, 0.6381], ["In", 0.2443, 0.9419, 0.9214], ["Be", 0.0323, 0.5336, 0.8754], ["Be", 0.5063, 0.612, 0.7677], ["O", 0.2997, 0.2902, 0.7766], ["O", 0.8202, 0.1584, 0.962], ["Be", 0.8064, 0.8, 0.7644], ["O", 0.9756, 0.4047, 0.8564], ["O", 0.9792, 0.6347, 0.6835], ["Be", 0.8709, 0.5581, 0.8466], ["Be", 0.3354, 0.468, 0.6516], ["O", 0.9842, 0.963, 0.9605], ["O", 0.0109, 0.7826, 0.9159], ["O", 0.5394, 0.7017, 0.694], ["O", 0.2036, 0.8919, 0.8756], ["In", 0.9706, 0.7943, 0.7094], ["O", 0.8472, 0.6787, 0.9592], ["In", 0.7049, 0.6104, 0.816], ["O", 0.542, 0.507, 0.7881], ["O", 0.5022, 0.4978, 0.9602], ["Be", 0.6594, 0.2972, 0.9112], ["O", 0.6826, 0.7562, 0.8376], ["O", 0.0517, 0.495, 0.9063], ["O", 0.6689, 0.8272, 0.6378], ["O", 0.3993, 0.6677, 0.7828], ["O", 0.7161, 0.5111, 0.8532], ["O", 0.8625, 0.7467, 0.7883], ["O", 0.6568, 0.3085, 0.6391], ["Be", 0.5324, 0.7175, 0.8443], ["Be", 0.3199, 0.3566, 0.743], ["O", 0.0233, 0.1877, 0.9128], ["In", 0.2846, 0.9596, 0.6615], ["O", 0.9729, 0.4068, 0.7611], ["Be", 0.3156, 0.6238, 0.8145], ["Be", 0.1544, 0.3523, 0.6972], ["Be", 0.3536, 0.3607, 0.9501], ["In", 0.9835, 0.4219, 0.812], ["In", 0.7812, 0.2163, 0.7669], ["In", 0.1839, 0.0693, 0.7895], ["In", 0.8029, 0.8936, 0.8693], ["Be", 0.3163, 0.7932, 0.718], ["O", 0.8174, 0.2199, 0.8091], ["O", 0.9892, 0.6398, 0.8679], ["O", 0.1584, 0.9918, 0.7508], ["O", 0.1843, 0.4643, 0.803], ["O", 0.1486, 0.8581, 0.9611], ["O", 0.6453, 0.761, 0.7613], ["Be", 0.9664, 0.6555, 0.6499], ["O", 0.0157, 0.5073, 0.9612], ["In", 0.1832, 0.0565, 0.8587]]}, "structure_after_r2scan": {"lattice_angstrom": [[9.567, 5.524, 0.0], [-9.567, 5.524, 0.0], [0.0, 0.0, 46.845]], "sites_fractional": [["Ga", 0.9968, 0.4989, 0.5978], ["Ga", 0.1589, 0.826, 0.599], ["Ga", 0.0033, 0.0046, 0.5986], ["Ga", 0.1696, 0.3333, 0.5979], ["Ga", 0.3308, 0.6618, 0.5993], ["Ga", 0.3341, 0.1654, 0.5993], ["Ga", 0.4964, 0.4995, 0.5994], ["Ga", 0.6646, 0.831, 0.5984], ["Ga", 0.4929, 0.995, 0.6004], ["Ga", 0.6633, 0.3309, 0.5993], ["Ga", 0.8287, 0.6642, 0.5987], ["Ga", 0.8319, 0.1652, 0.5986], ["N", 0.1654, 0.6637, 0.5852], ["N", 0.3271, 0.9945, 0.5857], ["N", 0.1703, 0.1672, 0.5845], ["N", 0.3327, 0.5001, 0.5842], ["N", 0.4968, 0.8307, 0.5859], ["N", 0.499, 0.3336, 0.5857], ["N", 0.6639, 0.6647, 0.5852], ["N", 0.8325, 0.9989, 0.5854], ["N", 0.662, 0.162, 0.586], ["N", 0.8294, 0.4971, 0.5849], ["N", 0.9962, 0.8332, 0.5856], ["N", 0.9999, 0.3328, 0.5856], ["Ga", 0.1671, 0.6665, 0.5435], ["Ga", 0.3326, 0.9993, 0.544], ["Ga", 0.1677, 0.1668, 0.5433], ["Ga", 0.3337, 0.5003, 0.5433], ["Ga", 0.4993, 0.8332, 0.544], ["Ga", 0.4998, 0.3336, 0.5439], ["Ga", 0.6662, 0.6661, 0.5436], ["Ga", 0.8334, 0.9999, 0.5436], ["Ga", 0.6656, 0.1658, 0.544], ["Ga", 0.8324, 0.4994, 0.5435], ["Ga", 0.9996, 0.8336, 0.5438], ["Ga", 0.0003, 0.3334, 0.5436], ["N", 0.0, 0.5, 0.5298], ["N", 0.1667, 0.8333, 0.5298], ["N", 0.0, 0.0, 0.5298], ["N", 0.1667, 0.3333, 0.5298], ["N", 0.3333, 0.6667, 0.5298], ["N", 0.3333, 0.1667, 0.5298], ["N", 0.5, 0.5, 0.5298], ["N", 0.6667, 0.8333, 0.5298], ["N", 0.5, 0.0, 0.5298], ["N", 0.6667, 0.3333, 0.5298], ["N", 0.8333, 0.6667, 0.5298], ["N", 0.8333, 0.1667, 0.5298], ["Ga", 0.0, 0.5, 0.4881], ["Ga", 0.1667, 0.8333, 0.4881], ["Ga", 0.0, 0.0, 0.4881], ["Ga", 0.1667, 0.3333, 0.4881], ["Ga", 0.3333, 0.6667, 0.4881], ["Ga", 0.3333, 0.1667, 0.4881], ["Ga", 0.5, 0.5, 0.4881], ["Ga", 0.6667, 0.8333, 0.4881], ["Ga", 0.5, 0.0, 0.4881], ["Ga", 0.6667, 0.3333, 0.4881], ["Ga", 0.8333, 0.6667, 0.4881], ["Ga", 0.8333, 0.1667, 0.4881], ["N", 0.1667, 0.6667, 0.4744], ["N", 0.3333, 1.0, 0.4744], ["N", 0.1667, 0.1667, 0.4744], ["N", 0.3333, 0.5, 0.4744], ["N", 0.5, 0.8333, 0.4744], ["N", 0.5, 0.3333, 0.4744], ["N", 0.6667, 0.6667, 0.4744], ["N", 0.8333, 1.0, 0.4744], ["N", 0.6667, 0.1667, 0.4744], ["N", 0.8333, 0.5, 0.4744], ["N", 0.0, 0.8333, 0.4744], ["N", 1.0, 0.3333, 0.4744], ["Ga", 0.1667, 0.6667, 0.4326], ["Ga", 0.3333, 1.0, 0.4326], ["Ga", 0.1667, 0.1667, 0.4326], ["Ga", 0.3333, 0.5, 0.4326], ["Ga", 0.5, 0.8333, 0.4326], ["Ga", 0.5, 0.3333, 0.4326], ["Ga", 0.6667, 0.6667, 0.4326], ["Ga", 0.8333, 1.0, 0.4326], ["Ga", 0.6667, 0.1667, 0.4326], ["Ga", 0.8333, 0.5, 0.4326], ["Ga", 0.0, 0.8333, 0.4326], ["Ga", 1.0, 0.3333, 0.4326], ["N", 0.0, 0.5, 0.419], ["N", 0.1667, 0.8333, 0.419], ["N", 0.0, 0.0, 0.419], ["N", 0.1667, 0.3333, 0.419], ["N", 0.3333, 0.6667, 0.419], ["N", 0.3333, 0.1667, 0.419], ["N", 0.5, 0.5, 0.419], ["N", 0.6667, 0.8333, 0.419], ["N", 0.5, 0.0, 0.419], ["N", 0.6667, 0.3333, 0.419], ["N", 0.8333, 0.6667, 0.419], ["N", 0.8333, 0.1667, 0.419], ["Ga", 0.0, 0.5, 0.3772], ["Ga", 0.1667, 0.8333, 0.3772], ["Ga", 0.0, 0.0, 0.3772], ["Ga", 0.1667, 0.3333, 0.3772], ["Ga", 0.3333, 0.6667, 0.3772], ["Ga", 0.3333, 0.1667, 0.3772], ["Ga", 0.5, 0.5, 0.3772], ["Ga", 0.6667, 0.8333, 0.3772], ["Ga", 0.5, 0.0, 0.3772], ["Ga", 0.6667, 0.3333, 0.3772], ["Ga", 0.8333, 0.6667, 0.3772], ["Ga", 0.8333, 0.1667, 0.3772], ["N", 0.1667, 0.6667, 0.3635], ["N", 0.3333, 1.0, 0.3635], ["N", 0.1667, 0.1667, 0.3635], ["N", 0.3333, 0.5, 0.3635], ["N", 0.5, 0.8333, 0.3635], ["N", 0.5, 0.3333, 0.3635], ["N", 0.6667, 0.6667, 0.3635], ["N", 0.8333, 1.0, 0.3635], ["N", 0.6667, 0.1667, 0.3635], ["N", 0.8333, 0.5, 0.3635], ["N", 0.0, 0.8333, 0.3635], ["N", 1.0, 0.3333, 0.3635], ["H", 0.3333, 1.0, 0.3417], ["H", 0.1667, 0.1667, 0.3417], ["H", 0.3333, 0.5, 0.3417], ["H", 0.5, 0.8333, 0.3417], ["H", 0.6667, 0.6667, 0.3417], ["H", 0.6667, 0.1667, 0.3417], ["H", 0.8333, 0.5, 0.3417], ["H", 0.0, 0.8333, 0.3417], ["H", 1.0, 0.3333, 0.3417], ["Ga", 0.0031, 0.503, 0.9994], ["Ga", 0.1707, 0.8374, 0.9988], ["Ga", 0.001, 0.9971, 0.9999], ["Ga", 0.1718, 0.3378, 0.9998], ["Ga", 0.3334, 0.6712, 0.0019], ["Ga", 0.3362, 0.1727, 0.9996], ["Ga", 0.5024, 0.5027, 0.9999], ["Ga", 0.6653, 0.8341, 0.001], ["Ga", 0.5071, 0.004, 0.9988], ["Ga", 0.6652, 0.3297, 0.9998], ["Ga", 0.8357, 0.668, 0.0001], ["Ga", 0.8355, 0.1681, 0.0013], ["N", 0.165, 0.6703, 0.0143], ["N", 0.3385, 0.0049, 0.012], ["N", 0.1665, 0.167, 0.0129], ["N", 0.3371, 0.5046, 0.0142], ["N", 0.5018, 0.8373, 0.0144], ["N", 0.5033, 0.3371, 0.0142], ["N", 0.6697, 0.6684, 0.0134], ["N", 0.8356, 0.9999, 0.0136], ["N", 0.6697, 0.1682, 0.0147], ["N", 0.8331, 0.4991, 0.0123], ["N", 0.0019, 0.8327, 0.014], ["N", 0.0043, 0.3364, 0.0132], ["Ga", 0.166, 0.6674, 0.0555], ["Ga", 0.3343, 0.0006, 0.0545], ["Ga", 0.1667, 0.1667, 0.055], ["Ga", 0.3341, 0.5006, 0.0555], ["Ga", 0.5003, 0.8344, 0.0556], ["Ga", 0.5007, 0.3339, 0.0554], ["Ga", 0.6669, 0.6665, 0.0553], ["Ga", 0.8338, 0.9999, 0.0553], ["Ga", 0.6665, 0.1666, 0.0557], ["Ga", 0.8331, 0.4996, 0.0548], ["Ga", 0.0005, 0.8332, 0.0553], ["Ga", 0.001, 0.3341, 0.0551], ["N", 0.0, 0.5, 0.0691], ["N", 0.1667, 0.8333, 0.0691], ["N", 0.0, 0.0, 0.0691], ["N", 0.1667, 0.3333, 0.0691], ["N", 0.3333, 0.6667, 0.0691], ["N", 0.3333, 0.1667, 0.0691], ["N", 0.5, 0.5, 0.0691], ["N", 0.6667, 0.8333, 0.0691], ["N", 0.5, 0.0, 0.0691], ["N", 0.6667, 0.3333, 0.0691], ["N", 0.8333, 0.6667, 0.0691], ["N", 0.8333, 0.1667, 0.0691], ["Ga", 0.0, 0.5, 0.1109], ["Ga", 0.1667, 0.8333, 0.1109], ["Ga", 0.0, 0.0, 0.1109], ["Ga", 0.1667, 0.3333, 0.1109], ["Ga", 0.3333, 0.6667, 0.1109], ["Ga", 0.3333, 0.1667, 0.1109], ["Ga", 0.5, 0.5, 0.1109], ["Ga", 0.6667, 0.8333, 0.1109], ["Ga", 0.5, 0.0, 0.1109], ["Ga", 0.6667, 0.3333, 0.1109], ["Ga", 0.8333, 0.6667, 0.1109], ["Ga", 0.8333, 0.1667, 0.1109], ["N", 0.1667, 0.6667, 0.1245], ["N", 0.3333, 1.0, 0.1245], ["N", 0.1667, 0.1667, 0.1245], ["N", 0.3333, 0.5, 0.1245], ["N", 0.5, 0.8333, 0.1245], ["N", 0.5, 0.3333, 0.1245], ["N", 0.6667, 0.6667, 0.1245], ["N", 0.8333, 1.0, 0.1245], ["N", 0.6667, 0.1667, 0.1245], ["N", 0.8333, 0.5, 0.1245], ["N", 0.0, 0.8333, 0.1245], ["N", 1.0, 0.3333, 0.1245], ["Ga", 0.1667, 0.6667, 0.1663], ["Ga", 0.3333, 1.0, 0.1663], ["Ga", 0.1667, 0.1667, 0.1663], ["Ga", 0.3333, 0.5, 0.1663], ["Ga", 0.5, 0.8333, 0.1663], ["Ga", 0.5, 0.3333, 0.1663], ["Ga", 0.6667, 0.6667, 0.1663], ["Ga", 0.8333, 1.0, 0.1663], ["Ga", 0.6667, 0.1667, 0.1663], ["Ga", 0.8333, 0.5, 0.1663], ["Ga", 0.0, 0.8333, 0.1663], ["Ga", 1.0, 0.3333, 0.1663], ["N", 0.0, 0.5, 0.18], ["N", 0.1667, 0.8333, 0.18], ["N", 0.0, 0.0, 0.18], ["N", 0.1667, 0.3333, 0.18], ["N", 0.3333, 0.6667, 0.18], ["N", 0.3333, 0.1667, 0.18], ["N", 0.5, 0.5, 0.18], ["N", 0.6667, 0.8333, 0.18], ["N", 0.5, 0.0, 0.18], ["N", 0.6667, 0.3333, 0.18], ["N", 0.8333, 0.6667, 0.18], ["N", 0.8333, 0.1667, 0.18], ["Ga", 0.0, 0.5, 0.2218], ["Ga", 0.1667, 0.8333, 0.2218], ["Ga", 0.0, 0.0, 0.2218], ["Ga", 0.1667, 0.3333, 0.2218], ["Ga", 0.3333, 0.6667, 0.2218], ["Ga", 0.3333, 0.1667, 0.2218], ["Ga", 0.5, 0.5, 0.2218], ["Ga", 0.6667, 0.8333, 0.2218], ["Ga", 0.5, 0.0, 0.2218], ["Ga", 0.6667, 0.3333, 0.2218], ["Ga", 0.8333, 0.6667, 0.2218], ["Ga", 0.8333, 0.1667, 0.2218], ["N", 0.1667, 0.6667, 0.2354], ["N", 0.3333, 1.0, 0.2354], ["N", 0.1667, 0.1667, 0.2354], ["N", 0.3333, 0.5, 0.2354], ["N", 0.5, 0.8333, 0.2354], ["N", 0.5, 0.3333, 0.2354], ["N", 0.6667, 0.6667, 0.2354], ["N", 0.8333, 1.0, 0.2354], ["N", 0.6667, 0.1667, 0.2354], ["N", 0.8333, 0.5, 0.2354], ["N", 0.0, 0.8333, 0.2354], ["N", 1.0, 0.3333, 0.2354], ["H", 0.3333, 1.0, 0.2572], ["H", 0.1667, 0.1667, 0.2572], ["H", 0.3333, 0.5, 0.2572], ["H", 0.5, 0.8333, 0.2572], ["H", 0.6667, 0.6667, 0.2572], ["H", 0.6667, 0.1667, 0.2572], ["H", 0.8333, 0.5, 0.2572], ["H", 0.0, 0.8333, 0.2572], ["H", 1.0, 0.3333, 0.2572], ["Be", 0.9408, 0.6825, 0.7934], ["O", 0.488, 0.2526, 0.8111], ["O", 0.2109, 0.3617, 0.9609], ["O", 0.7015, 0.0429, 0.7447], ["In", 0.9354, 0.491, 0.7193], ["Be", 0.5083, 0.231, 0.6534], ["O", 0.6515, 0.8231, 0.9613], ["O", 0.9865, 0.9025, 0.8624], ["Be", 0.4474, 0.5474, 0.7048], ["O", 0.3183, 0.6948, 0.9638], ["Be", 0.0953, 0.7158, 0.7558], ["O", 0.3918, 0.2671, 0.8634], ["Be", 0.1715, 0.2175, 0.9133], ["O", 0.2186, 0.1106, 0.9041], ["O", 0.3078, 0.469, 0.685], ["O", 0.5531, 0.8665, 0.8517], ["In", 0.3192, 0.3872, 0.8179], ["O", 0.1639, 0.3298, 0.7319], ["O", 0.7752, 0.3093, 0.7014], ["O", 0.6264, 0.2657, 0.7494], ["Be", 0.6647, 0.4898, 0.8857], ["In", 0.1964, 0.5199, 0.9379], ["Be", 0.5166, 0.2717, 0.8456], ["Be", 0.497, 0.2481, 0.9473], ["In", 0.6675, 0.6693, 0.9367], ["O", 0.0814, 0.1973, 0.6843], ["In", 0.675, 0.0793, 0.8352], ["O", 0.7468, 0.8633, 0.9111], ["O", 0.3585, 0.2206, 0.961], ["O", 0.0997, 0.7449, 0.7879], ["O", 0.5831, 0.5551, 0.8987], ["O", 0.5384, 0.0159, 0.9595], ["O", 0.2742, 0.9873, 0.8144], ["O", 0.196, 0.6841, 0.7377], ["O", 0.4844, 0.5121, 0.6384], ["In", 0.842, 0.0042, 0.6604], ["O", 0.3822, 0.2827, 0.7273], ["O", 0.2722, 0.7459, 0.8276], ["Be", 0.6822, 0.1606, 0.9495], ["O", 0.3948, 0.5856, 0.8362], ["In", 0.1606, 0.612, 0.6663], ["O", 0.51, 0.111, 0.8491], ["O", 0.4573, 0.9658, 0.6394], ["O", 0.8693, 0.5454, 0.8135], ["O", 0.055, 0.4357, 0.6915], ["In", 0.2047, 0.5128, 0.7568], ["Be", 0.2147, 0.8243, 0.8105], ["O", 0.4989, 0.2416, 0.9145], ["O", 0.723, 0.2004, 0.9154], ["In", 0.6614, 0.6405, 0.6641], ["In", 0.7034, 0.8728, 0.719], ["In", 0.3786, 0.8806, 0.8633], ["O", 0.1587, 0.1774, 0.8252], ["O", 0.3602, 0.159, 0.6384], ["O", 0.8279, 0.6558, 0.638], ["O", 0.5608, 0.4881, 0.6965], ["O", 0.5415, 0.0352, 0.7984], ["In", 0.4964, 0.8261, 0.6632], ["O", 0.3903, 0.6215, 0.9146], ["In", 0.5164, 0.888, 0.7688], ["In", 0.8355, 0.3301, 0.6601], ["O", 0.8217, 0.8308, 0.6844], ["Be", 0.3798, 0.2511, 0.8978], ["O", 0.6413, 0.2847, 0.9609], ["O", 0.8437, 0.1731, 0.6382], ["O", 0.4315, 0.931, 0.7325], ["In", 0.5941, 0.118, 0.7128], ["O", 0.3261, 0.3555, 0.914], ["In", 0.9307, 0.5782, 0.9298], ["Be", 0.4293, 0.5134, 0.9052], ["Be", 0.117, 0.1985, 0.6522], ["O", 0.3871, 0.8875, 0.9081], ["O", 0.9805, 0.5135, 0.6376], ["Be", 0.0241, 0.7967, 0.8783], ["O", 0.6731, 0.9991, 0.6867], ["O", 0.3077, 0.802, 0.6857], ["O", 0.1516, 0.9653, 0.6927], ["Be", 0.4897, 0.3302, 0.702], ["In", 0.5031, 0.3266, 0.7695], ["O", 0.7519, 0.4542, 0.9069], ["In", 0.1661, 0.1288, 0.7173], ["In", 0.4838, 0.8257, 0.9373], ["O", 0.2004, 0.3399, 0.6367], ["O", 0.8757, 0.8835, 0.7395], ["O", 0.4895, 0.2001, 0.6862], ["O", 0.3262, 0.637, 0.6394], ["In", 0.8626, 0.029, 0.9384], ["O", 0.0237, 0.0531, 0.637], ["O", 0.4094, 0.5328, 0.741], ["O", 0.8294, 0.1003, 0.863], ["In", 0.9042, 0.2691, 0.8912], ["Be", 0.9959, 0.8349, 0.9491], ["Be", 0.4476, 0.0905, 0.8151], ["O", 0.9488, 0.6591, 0.7423], ["O", 0.1249, 0.7894, 0.6383], ["In", 0.239, 0.9403, 0.92], ["Be", 0.0119, 0.5409, 0.8752], ["Be", 0.5005, 0.6242, 0.7685], ["O", 0.2963, 0.2985, 0.776], ["O", 0.8173, 0.1576, 0.9623], ["Be", 0.7942, 0.801, 0.766], ["O", 0.925, 0.4117, 0.8553], ["O", 0.975, 0.6436, 0.6838], ["Be", 0.8454, 0.5098, 0.8484], ["Be", 0.3331, 0.4744, 0.6517], ["O", 0.9826, 0.966, 0.9603], ["O", 0.0076, 0.7889, 0.9152], ["O", 0.536, 0.7106, 0.6947], ["O", 0.1997, 0.8899, 0.874], ["In", 0.9674, 0.804, 0.7104], ["O", 0.847, 0.6816, 0.9591], ["In", 0.6942, 0.5946, 0.8187], ["O", 0.5334, 0.5175, 0.7893], ["O", 0.5018, 0.4974, 0.9601], ["Be", 0.6586, 0.2956, 0.9131], ["O", 0.6748, 0.7289, 0.8449], ["O", 0.0515, 0.4984, 0.9036], ["O", 0.6663, 0.8315, 0.6381], ["O", 0.3931, 0.6802, 0.7827], ["O", 0.6738, 0.4459, 0.8534], ["O", 0.8446, 0.7453, 0.7907], ["O", 0.6535, 0.3125, 0.6389], ["Be", 0.5317, 0.7187, 0.8451], ["Be", 0.3154, 0.3658, 0.7431], ["O", 0.0224, 0.195, 0.9126], ["In", 0.2817, 0.9651, 0.6617], ["O", 0.968, 0.4171, 0.7612], ["Be", 0.313, 0.637, 0.8143], ["Be", 0.1516, 0.3622, 0.6975], ["Be", 0.3514, 0.3613, 0.9503], ["In", 0.9797, 0.4302, 0.8103], ["In", 0.7726, 0.224, 0.7671], ["In", 0.1776, 0.0802, 0.7889], ["In", 0.8055, 0.9032, 0.8689], ["Be", 0.3094, 0.8055, 0.7188], ["O", 0.8318, 0.2214, 0.8076], ["O", 0.9572, 0.6388, 0.8679], ["O", 0.1497, 0.9991, 0.7505], ["O", 0.1812, 0.477, 0.8032], ["O", 0.1453, 0.8558, 0.9603], ["O", 0.6375, 0.7725, 0.7624], ["Be", 0.9638, 0.6636, 0.6503], ["O", 0.0152, 0.5066, 0.96], ["In", 0.1962, 0.0665, 0.857]]}, "definitions": "The barrier for holes is the channel's valence edge less the insulator's, and that for electrons is the insulator's conduction edge less the channel's. By our own rule, the glass's valence edge passes over one filled level for every 20 anions, which in oxides usually puts it 0.2 to 0.7 eV under the highest, and with nitrogen can put it further. Its conduction edge passes over up to as many empty levels that are spread over fewer than ten atoms.", "run_times": ["r²SCAN and HSE06 on the channel's crystal (4 atoms): 11 s on 16 vCPUs (Intel Xeon).", "melt, quench and vibrations of the glass with PET-MAD, 6 runs (126 atoms): 3,233 to 3,414 s each on 4 vCPUs (AMD EPYC).", "r²SCAN relaxation of the glass in the DFT code, 6 runs (126 atoms): 180 to 703 s each on 16 vCPUs (AMD EPYC, Intel Xeon).", "levels of the glass in the DFT code, once with HSE06 and twice with dielectric-dependent PBE0, 6 runs (126 atoms): 231 to 621 s each on 16 vCPUs (AMD EPYC, Intel Xeon).", "melt and quench of the insulator on the channel with PET-MAD, 10 runs (312 atoms): 873 to 2,025 s each on 16 vCPUs (AMD EPYC, Intel Xeon).", "r²SCAN relaxation of the stack in the DFT code, 10 runs (402 atoms): 363 to 911 s each on 16 vCPUs (AMD EPYC, Intel Xeon)."]}